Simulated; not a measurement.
{"formula": "TbNiSn", "space_group": "Pnma", "property": "Bader charges", "method": {"name": "r²SCAN, with Bader's analysis of the density", "program": "our DFT code", "known_error": "In our tests on ten compounds of lanthanides with 4f in the core, our DFT code's charge on the lanthanide was 0.03 to 0.08 e higher than VASP's, and no other element's differed by more."}, "notes": ["A Bader charge is not an oxidation state: in a salt it's usually smaller, and in an alloy it also counts how the atoms share the space.", "Our own script averages the atoms' charges, and gives any maximum of the density on a bond between two like atoms of a non-metal or metalloid to those atoms.", "Electrons between the atoms, as in an electride, count as an atom's unless the density has a maximum there.", "The values leave out spin–orbit coupling.", "The remaining notes are on the crystal's structure and ground state.", "Tb is calculated as trivalent, with its 4f electrons held in the core, so their moment and levels are left out. Its PAW file is pslibrary's, regenerated with an added f projector that was set by agreement with VASP.", "The ground state's values with spin–orbit coupling are our DFT code's without it, plus the changes that VASP finds in r²SCAN, since our DFT code can't add it with our PAW files that hold 4f electrons in the core."], "caution": "The crystal's structure or ground state is in some doubt; see the notes after the results.", "structure": {"cell": {"a": 7.164, "b": 4.457, "c": 7.628}, "sites": [["Tb", "4c", 0.0148, 0.25, 0.2019], ["Ni", "4c", 0.3017, 0.25, 0.915], ["Sn", "4c", 0.189, 0.25, 0.5873]], "relaxed_in": "r²SCAN", "starting_structure": "a calculated one from the Materials Project"}, "values": {"mean_charges_e": {"Tb": 1.51, "Ni": -0.82, "Sn": -0.68}, "mean_basin_volumes_Å3": {"Tb": 17.6, "Ni": 18.2, "Sn": 25.1}}, "ground_state": {"method": "r²SCAN", "program": "our DFT code", "energy_above_hull_meV_per_atom": 0, "magnetic_order_without_4f_moments": "none"}, "notes_on_the_results": {"notes": ["The remaining notes are on the crystal's structure and ground state.", "Learned potentials relaxed some other structures of this formula and put them higher, and DFT didn't calculate them, so one may still be lower."]}, "run_times": {"this_property": ["Our DFT code, r²SCAN single point with Bader charges (12 atoms, 400 k-points): 22 s on 16 vCPUs (AMD EPYC)."]}}